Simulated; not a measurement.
{"formula": "Sc3RuRh2", "space_group": "P4/mmm", "property": "relaxed structure and formation energy", "method": {"name": "r²SCAN", "program": "dft", "known_error": "On alloys and other crystals with few anions or none in our tests, it missed measured formation enthalpies by 0.05 eV per atom and volumes by 1.5% on average. Its competing phases and elements may have used one too. Put on one zero, their energies agreed within 0.13 meV per atom in nine of ten, but about one magnetic run in fifty ended in another state."}, "notes": ["A learned potential took the relaxation's first steps, and DFT finished it. No distortion of lower symmetry was looked for, except any that an order of spins or orbitals brings, so the crystal may be unstable against one.", "The hull is built from a list of measured and predicted phases of these elements, in the same method. Most of those were relaxed by a learned potential and then loosely by DFT, which in a few left the potential's cell as it was.", "In our tests the cohesive energies of 22 transition metals missed by 0.4 eV per atom on average, and a compound carries its elements' errors in proportion.", "The states at the Fermi level are averaged over about 0.1 eV.", "A label such as Sc1 counts that element's sites, in the structure's order.", "The formation energy is relative to hcp Sc (ferromagnetic in r²SCAN, unlike the real metal; the moments lower it by about 40 meV per atom), hcp Ru and fcc Rh."], "caution": "Some of these results are doubtful; see the notes after them.", "values": {"formation_energy_eV_per_atom": -0.937, "energy_above_hull_meV_per_atom": 1, "cohesive_energy_eV_per_atom": 5.81, "band_gap_eV": 0.0, "states_at_fermi_level_per_eV_per_atom": 0.38, "unenhanced_sommerfeld_coefficient_mJ_per_K2_per_mol_of_atoms": 0.9, "density_g_per_cm3": 7.44, "volume_Å3_per_atom": 16.42, "magnetic_order": "none", "dimensions_of_bonding": 3, "is_polar": false, "nearest_neighbours_Å": {"Sc–Ru": 2.75, "Sc–Rh": 2.76}, "neighbours": {"Sc1": "8 Rh at 2.76 Å and 6 Sc (4 at 3.20 and 2 at 3.24 Å)", "Sc2": "4 Ru at 2.75 Å, 4 Rh at 2.81 Å and 6 Sc (1 at 3.12, 4 at 3.20 and 1 at 3.24 Å)", "Ru": "8 Sc at 2.75 Å, 4 Ru at 3.20 Å and 2 Rh at 3.21 Å", "Rh": "8 Sc (4 at 2.76 and 4 at 2.81 Å), 5 Rh (1 at 3.17 and 4 at 3.20 Å) and 1 Ru at 3.21 Å"}, "lowest_mixture_of_other_formulas": [{"formula": "Sc4RuRh3", "space_group": "I4/mmm", "share_of_atoms": 0.667, "formation_energy_eV_per_atom": -0.98, "structure_is_by_analogy": true}, {"formula": "Sc2RuRh", "space_group": "Fm-3m", "share_of_atoms": 0.333, "formation_energy_eV_per_atom": -0.853, "structure_is_from": "the Materials Project"}], "energy_above_that_mixture_meV_per_atom": 1}, "structure": {"cell": {"a": 3.205, "c": 9.596}, "sites": [["Sc", "1a", 0, 0, 0], ["Sc", "2g", 0, 0, 0.3376], ["Ru", "1d", 0.5, 0.5, 0.5], ["Rh", "2h", 0.5, 0.5, 0.165]], "relaxed_in": "r²SCAN", "before_relaxation": {"source": "a calculated one from the Alexandria database", "space_group": "P4/mmm", "cell": {"a": 3.217, "c": 9.681}, "sites": [["Sc", "1a", 0, 0, 0], ["Sc", "2g", 0, 0, 0.3384], ["Ru", "1d", 0.5, 0.5, 0.5], ["Rh", "2h", 0.5, 0.5, 0.1653]]}}, "notes_on_the_results": {"notes": ["Another structure of this formula, one built by analogy with a form of Sc₃RuIr₂, in space group P-3m1, lies 2 meV per atom below the crystal, which counts as a tie, and has nearly the same volume.", "The relaxed crystal is itself among the listed phases, one from Alexandria.", "No lower state came from starting with parallel spins."]}, "run_times": {"relaxation_and_ground_state": ["The learned potential PET-MAD, first guess at the structure, which DFT may not use (6 atoms): 9 s on 4 vCPUs (AMD EPYC).", "r²SCAN single point, 5 runs (6 atoms): from 9 s (324 k-points, light settings) to 14 s (864 k-points) on 4 vCPUs (AMD EPYC), summing to 58 s.", "r²SCAN relaxation (6 atoms, 384 k-points, 4 steps): 13 s on 4 vCPUs (AMD EPYC).", "r²SCAN relaxation (6 atoms, 864 k-points, 4 steps): 12 s on 16 vCPUs (AMD EPYC).", "r²SCAN single point with band energies (6 atoms, 432 k-points, bands at 211 k-points): 17 s on 4 vCPUs (AMD EPYC).", "Together these used 9.7 vCPU-minutes."]}}